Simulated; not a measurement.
{"formula": "Cu9V4O18Cl2", "space_group": "P-1", "property": "refractive index and optical absorption", "method": {"name": "r²SCAN by independent particles, moved to HSE06's gap, without excitons, local fields, phonons or spin–orbit coupling", "program": "dft", "known_error": "We have no test on magnets, and in our tests on 54 other crystals with direct gaps over 1.2 eV, it missed the refractive index measured below the gap by 3% on average."}, "notes": ["The onsets share the error of HSE06's gap. In our tests on nine magnetic oxides of copper, HSE06's gap was always wider than the measured one, by 1.4 eV on average.", "Coordinates of k are in the reciprocal axes of the conventional cell.", "The remaining notes are on the crystal's structure and ground state.", "r²SCAN can choose the wrong magnetic order, or give one to a crystal that really has none."], "caution": "Some of these results are doubtful; see the notes after them.", "values": {"refractive_index_at_long_wavelengths": 2.15, "electronic_permittivity": 4.61, "refractive_index_at_589_nm": 2.26, "refractive_index_at_589_nm_by_polarisation": {"at 58° from b": 2.15, "at 30° from a": 2.25, "at 31° from c": 2.38}, "birefringence_at_long_wavelengths": 0.18, "birefringence_at_589_nm": 0.222, "abbe_number": null, "onset_of_direct_absorption_at_1_per_μm_eV": 2.74, "onset_above_band_gap_eV": 0.03, "onset_of_direct_absorption_at_10_per_μm_eV": 3.48, "direct_absorption_at_589_nm_per_μm": 0, "efficiency_of_an_ideal_solar_cell_0.5_μm_thick_by_direct_absorption_percent": 7.4}, "structure": {"cell": {"a": 6.427, "b": 8.263, "c": 9.179, "alpha": 104.94, "beta": 96.19, "gamma": 107.24}, "sites": [["Cu", "1a", 0, 0, 0], ["Cu", "1b", 0, 0, 0.5], ["Cu", "1d", 0.5, 0, 0], ["Cu", "2i", 0.1467, 0.7255, 0.0306], ["Cu", "2i", 0.1657, 0.8308, 0.6872], ["Cu", "2i", 0.4107, 0.5389, 0.639], ["V", "2i", 0.1123, 0.5864, 0.3515], ["V", "2i", 0.3227, 0.2526, 0.8501], ["O", "2i", 0.0867, 0.7824, 0.4636], ["O", "2i", 0.1157, 0.5902, 0.172], ["O", "2i", 0.1265, 0.2341, 0.9653], ["O", "2i", 0.133, 0.5872, 0.6575], ["O", "2i", 0.1923, 0.8867, 0.9038], ["O", "2i", 0.2104, 0.0703, 0.6832], ["O", "2i", 0.3446, 0.5404, 0.4214], ["O", "2i", 0.3903, 0.4409, 0.8056], ["O", "2i", 0.4557, 0.7773, 0.0513], ["Cl", "2i", 0.3458, 0.1299, 0.2752]], "relaxed_in": "r²SCAN", "starting_structure": "a measured one from the Crystallography Open Database"}, "ground_state": {"method": "r²SCAN", "program": "dft", "energy_above_hull_meV_per_atom": 0, "magnetic_order": "ferrimagnetic", "kind_of_order_is_decided_in_this_method": false}, "notes_on_the_results": {"notes": ["Every transition is moved up by 2.13 eV, which makes the least direct gap 2.74 eV, as in HSE06. The band gap in HSE06 is 2.71 eV, and without a phonon or the flip of a spin nothing is absorbed between the two.", "The transition across r²SCAN's least direct gap, at the zone-boundary point k = (0, 0, 0.5), is weak: its Kane energy 2|p|²/m is 0.03 eV, as a mean over polarisations. No transition at that point up to 3.0 eV higher has a mean Kane energy of 1 eV.", "Some polarisation reaches 1 per μm at 2.74 eV, and at 3.02 eV all of them do, a spread of 0.28 eV. The first polarisation lies at 12° from c and the last at 50° from c, 46° apart.", "Up to 10 eV, the mean ε₂, smoothed by 0.1 eV, has peaks of 3.1 at 4.0 eV and 4.7 at 6.8 eV.", "The mean index rises by 0.1174 from 656 to 486 nm, for an Abbe number of 10.7, which doesn't count, since the crystal absorbs at or near those wavelengths.", "Sunlight (AM1.5G) offers 3.9 mA/cm² above the band gap of 2.71 eV, of which a film 500 nm thick on a mirror, with no reflection at its front, absorbs 3.3. With only the radiative loss of a perfect absorber with that gap, a film's efficiency would be 7.4%. That is as uncertain as the absorption near the edge.", "The shift exceeds the gap that it corrects, so the strength of the absorption near the edge is uncertain. Where that absorption is strong, the index is uncertain too, even at long wavelengths. In a magnet one shift for all transitions is crude, and those within an ion's own shell, which colour many such crystals, are missing.", "The remaining notes are on the crystal's structure and ground state.", "The magnetic order is undecided, since the lowest states are too close to rank with confidence.", "Without a U, the gap in r²SCAN of a compound with moments on an open d shell can be several times too narrow."]}, "run_times": {"this_property": ["HSE06 single point with band energies (33 atoms, 20 k-points, bands at 7 k-points, spin-polarised): 95 s on 32 vCPUs (AMD EPYC).", "r²SCAN single point with independent-particle optics (33 atoms, 96 k-points, 24-point k-mesh for the optics, 290 bands, k·p interpolation between the k-points, spin-polarised): 2.1 min on 16 vCPUs (AMD EPYC).", "r²SCAN single point with independent-particle optics (33 atoms, 96 k-points, 1 k-point for the optics, 62 empty bands, spin-polarised): 2.9 min on 16 vCPUs (AMD EPYC).", "Together these used 2.2 vCPU-hours."]}}